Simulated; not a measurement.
{"property": "adsorption energy", "adsorbate": "Br2", "adsorbate_name": "bromine", "adsorbate_formula": "Br2", "surface": "bare anatase TiO₂(101)", "series": ["Adsorption of the halogens on bare anatase TiO₂(101), changing the halogen", "Adsorption of Br2 on bare oxides, changing the oxide"], "definition": "The energy of the slab with one adsorbate, less those of the relaxed clean slab and the free adsorbate, so that a negative one means binding. It has no zero-point, thermal or spin–orbit term.", "method": "Plane-wave PAW DFT, with a dipole correction and Gaussian smearing of 0.01 eV, extrapolated to none. r²SCAN+rVV10 relaxed the slabs at a cutoff of 570 eV with the Γ point. rev-vdW-DF2, RPBE-D3, HSE06-D3 and ωB97M-V are self-consistent single points on those structures, at 510 eV (570 for ωB97M-V). D3 is the dftd3 library's, with zero damping for RPBE and Becke–Johnson damping for HSE06. The free adsorbate is in a box, at Γ. The DFT code's cutoffs are the middle of a smooth edge, and its single points have its search for lower electronic states. The slab's runs have no spin, and that with the adsorbate was tested for a magnetic state.", "slab": "The slab was cut from the bulk crystal, with 4 corrugated layers, of which the lowest is held. Its back is bare and relaxed. Its cell has 96 O and 48 Ti, and one adsorbate on one side, which is 0.86 per nm².", "search": "The learned potential PET-MAD with D3 proposed poses from 80 starts and 24 further moves. DFT took a few steps in 10 trials, and went on to relax 4. The search was for the whole molecule, and didn't look for its reactions, whose products may lie much lower. Starts were put in contact, so a barrier may lie between the gas and a structure here.", "known_errors": "Against 25 measured energies of small molecules on bare MgO, TiO₂ and ZnO, r²SCAN+rVV10 passed our check. It missed them by 0.12 eV on average (20% of their mean), always binding too strongly, and changes between like cases by 0.08 eV (23%). The other methods' errors in the energies were 9% in rev-vdW-DF2, 17% in RPBE-D3, 24% in HSE06-D3 and 19% in ωB97M-V. None of those adsorbates had Br, so this case counts as unchecked. In 76 adsorptions of molecules on silicon and, less often, its oxide and nitride, mostly weak ones, the mean differences from our values corrected to CCSD(T) were 8% (0.05 eV) for r²SCAN+rVV10, 10% for rev-vdW-DF2, 12% for ωB97M-V, 15% for RPBE-D3 and 17% for HSE06-D3. In 70 random cases, two searches that were at least as thorough as this one differed by over 0.05 eV in five (by up to 1.2 eV, or about 50%), and in a sixth only one of them found a minimum with the molecule whole. So a lower structure is missed in a few per cent or more. In 25 cases, 1.3 to 2 times the area moved the energy by 0.02 eV on average (1%), and 0.19 at most. In 27 cases on nine crystalline faces, a slab half as thick again moved it by 0.01 eV on average (1%) and 0.08 at most, but on rutile TiO₂(110) the thickness moved it by up to 0.3 eV (12%).", "adsorption_energy_eV": {"r²SCAN+rVV10": -0.52, "rev-vdW-DF2": -0.42, "RPBE-D3": -0.42, "HSE06-D3": -0.6, "ωB97M-V": -0.51}, "agreement": "The 5 functionals agree on the sign. They span 0.18 eV, or 35% of r²SCAN+rVV10's value.", "log10_of_the_desorption_rate_per_s": {"about": "Only an estimate, which takes the binding energy for the barrier. Its prefactor of 1e15 per second is assumed, and could be off by two or three powers of ten. Each 0.1 eV of error in the energy is about another, and r²SCAN+rVV10 mostly binds too strongly, so the true rate is probably higher, and may lie outside the range. A reaction may come first.", "150 °C": {"r²SCAN+rVV10": 9, "range_over_the_functionals": [8, 10]}, "300 °C": {"r²SCAN+rVV10": 10, "range_over_the_functionals": [10, 11]}}, "in_r²SCAN+rVV10": {"geometry": {"about": "A bond here is a distance within 0.4 Å of the sum of two covalent radii, or 0.3 Å with H.", "binding": "1 of its Br is bonded to 1 Ti of the surface.", "bonds_to_the_surface": {"adsorbate Br to surface Ti (which had bonds to 5 O)": {"ang": [3.0], "bond_index_ICOBI": [0.16]}}, "height_of_its_lowest_Br_over_the_outermost_O_ang": 1.88, "its_most_changed_bonds_free_and_adsorbed_ang": {"Br–Br": [[2.287, 2.29]]}, "largest_move_in_the_slab_but_for_H_ang": {"Ti": 0.05}, "shortest_distance_to_its_periodic_images_ang": 9.49}, "parts_of_the_energy_eV": {"straining_the_slab": 0.03, "straining_the_adsorbate": 0.0, "joining_the_two_in_those_shapes": -0.55}, "rVV10's_term_within_the_whole_eV": -0.23, "bader_charges_e": {"net_on_the_adsorbate's_atoms": 0.04, "at_its_closest_bonds_before_and_after": {"adsorbate Br": [0.0, 0.02], "surface Ti (which had bonds to 5 O)": [2.29, 2.29]}}, "dipole_of_the_free_adsorbate_debye": 0.0, "shift_of_the_vacuum_level_on_adsorption_eV": -0.27, "vibrations": {"about": "Harmonic and unscaled. The slab is fixed but for atoms bonded to the adsorbate (unless 6.5 or more times as heavy as their partner), so some modes are partly the slab's. The zero-point change is with all of it fixed. The adsorbed list has only modes with over 12% of their kinetic energy on the adsorbate, so it may lack the Br–Ti stretching against the surface, in which mostly the slab's lighter atom moves. Modes against the surface are rough, and those under 100 cm⁻¹ aren't listed.", "free_per_cm": [325], "adsorbed_per_cm": [323, 318], "change_of_zero_point_energy_on_adsorption_eV": 0.01}, "structure": {"about": "In Å, from the slab's nearest atom, with z along the outward normal.", "cell_ang": [[11.325, 0.0, 0.0], [0.0, 10.247, 0.0], [0.0, 0.0, 30.0]], "adsorbate": ["Br -0.05 -1.29 2.70", "Br 1.83 -0.30 3.56"], "nearest_atoms_of_the_slab": ["Ti 0.00 0.00 0.00", "O -1.90 -0.50 0.17", "O 1.90 -0.49 0.13", "O 0.00 -1.94 -0.63", "O -1.87 -3.50 0.82", "O 0.01 1.62 0.84", "O 1.89 -3.50 0.81", "O 3.77 1.61 0.83", "Ti -1.88 -2.33 -0.62", "Ti 1.89 -2.33 -0.61"]}}, "orbital_levels_from_the_vacuum_eV": {"about": "A thin slab's edges differ from a thick crystal's, and may be those of either face. An empty level within 1.2 eV of the vacuum is left out.", "r²SCAN+rVV10": {"clean_slab_over_the_whole_zone": {"highest_filled": -7.73, "lowest_empty": -4.96}, "free_adsorbate": {"highest_filled": -7.11, "lowest_empty": -4.46}, "clean_slab_on_the_mesh": {"highest_filled": -7.85, "lowest_empty": -4.96}, "with_the_adsorbate_on_the_mesh": {"highest_filled": -7.36, "lowest_empty": -4.76, "shares_of_those_on_the_adsorbate": [0.93, 0.91]}}, "HSE06": {"clean_slab_over_the_whole_zone": {"highest_filled": -8.46, "lowest_empty": -4.55}, "free_adsorbate": {"highest_filled": -7.71, "lowest_empty": -4.01}, "clean_slab_on_the_mesh": {"highest_filled": -8.58, "lowest_empty": -4.55}, "with_the_adsorbate_on_the_mesh": {"highest_filled": -7.94, "lowest_empty": -4.29, "shares_of_those_on_the_adsorbate": [0.94, 0.1]}}}, "runs_below": "They are those on the slab with its adsorbate, and any that ran out of memory. The references' had like inputs, and are left out with their warnings. The first steps were stopped after six on purpose, which the DFT code can call a failure.", "run_times": ["search for poses with the learned potential PET-MAD-S 1.6.0 and D3 (146 atoms): 1,093 s on 16 vCPUs (AMD EPYC).", "r²SCAN+rVV10 first steps from several poses in the DFT code, 3 runs (146 atoms): 300 to 782 s each on 8 vCPUs (AMD EPYC, Intel Xeon).", "r²SCAN+rVV10 relaxation, 3 runs (146 atoms): 36 to 222 s each on 8 vCPUs (AMD EPYC, Intel Xeon).", "r²SCAN+rVV10 forces at displaced structures, for vibrations, in the DFT code (146 atoms): 1,519 s on 8 vCPUs (Intel Xeon).", "r²SCAN+rVV10 single point, 2 runs (146 atoms): 216 to 948 s each on 8 vCPUs (AMD EPYC, Intel Xeon).", "rev-vdW-DF2 and RPBE single points (146 atoms): 52 s on 8 vCPUs (AMD EPYC).", "HSE06 single point (146 atoms): 549 s on 8 vCPUs (AMD EPYC).", "ωB97M-V single point (146 atoms): 1,839 s on 8 vCPUs (AMD EPYC)."]}